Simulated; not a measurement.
{"formula": "Ba8PdN2", "space_group": "C2/m", "property": "plasma frequency and Fermi velocity", "method": {"name": "r²SCAN+rVV10", "program": "The DFT code and BoltzTraP2 26.3.1", "known_error": "In our tests on 28 metals, its plasma frequencies missed the measured ones by 13% in the median and were mostly too high, most of all in the magnets Fe and FeSn, at 1.7 and 2.6 times the measured."}, "notes": ["BoltzTraP2 interpolated the bands from 746 irreducible k-points. The sums over the Fermi surface are at 300 K, without spin–orbit coupling. The plasma frequency is Drude's, unscreened. All electrons are taken to have one mean free path λ, which isn't calculated. Correlations that make electrons heavier are left out.", "These are the figures of the magnetic order that is given, and can change much with that order.", "The remaining notes are on the crystal's structure and ground state.", "r²SCAN+rVV10 can give a metal moments that are too large, or that the real one lacks, and can choose the wrong order."], "caution": "The crystal's structure or ground state is in some doubt; see the notes after the results.", "structure": {"cell": {"a": 14.414, "b": 10.537, "c": 7.31, "beta": 89.63}, "sites": [["Ba", "4i", 0.1735, 0, 0.2907], ["Ba", "4i", 0.3605, 0, 0.7289], ["Ba", "8j", 0.1141, 0.1879, 0.7595], ["Pd", "2a", 0, 0, 0], ["N", "4i", 0.1988, 0, 0.6285]], "relaxed_in": "r²SCAN+rVV10", "starting_structure": "a calculated one from the Alexandria database"}, "values": {"plasma_frequency_eV": 1.27, "rms_fermi_velocity_1e5_m_per_s": 2.62, "resistivity_times_mean_free_path_1e-16_ohm_m2": 87.6, "lowest_plasma_frequency_eV": 0.95, "highest_plasma_frequency_eV": 1.63, "resistivity_times_mean_free_path_along_best_axis_1e-16_ohm_m2": 58.7, "resistivity_times_mean_free_path_along_worst_axis_1e-16_ohm_m2": 133, "spin_polarisation_of_current_percent": 0}, "ground_state": {"method": "r²SCAN+rVV10", "program": "dft", "energy_above_hull_meV_per_atom": 51, "magnetic_order": "ferromagnetic", "kind_of_order_is_decided_in_this_method": false}, "notes_on_the_results": {"notes": ["The plasma frequency is 1.63 eV at 8° from [10−1], 1.13 along b and 0.95 at 28° from [101], with a root mean square of 1.27.", "The resistivity times λ is 58.7 × 10⁻¹⁶ Ω m² at 5° from [10−1], 103 along b and 133 at 31° from c, with a harmonic mean of 87.6.", "The mean plasma frequency is 0.90 eV for the majority spin and 0.90 eV for the minority spin, which add in squares. In these sums the two spins have 0.21 and 0.24 states per eV and atom, with root-mean-square velocities of 2.71 and 2.53 × 10⁵ m/s. With one relaxation time, the current's spin polarisation is 0%.", "The remaining notes are on the crystal's structure and ground state.", "The magnetic order is undecided, since no order with opposed spins was tried."]}, "run_times": {"this_property": ["r²SCAN+rVV10 single point with band energies, 7 runs (11 atoms, 180 k-points, spin-polarised): from 63 s (bands at 44 k-points) to 2.1 min (bands at 746 k-points) on 16 vCPUs (AMD EPYC), summing to 12 min.", "BoltzTraP2, band interpolation and Boltzmann transport, 4 runs (11 atoms): from 3 s (11 bands, 44 irreducible k-points) to 5 s (12 bands, 746 irreducible k-points) on 4 vCPUs (AMD EPYC), summing to 14 s.", "Together these used 3.1 vCPU-hours."]}}